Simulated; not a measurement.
{"formula": "Tl7Ag36Te22", "space_group": "Fm-3m", "property": "pair of antisites", "of": {"defect": "Ag and Tl on each other's sites", "charge": 0}, "method": {"name": "r²SCAN+rVV10 supercell, relaxed in a fixed cell", "program": "dft", "known_error": "It wasn't checked against measurement; in our tests larger cells changed it by up to 0.52 eV, and may change it by more where the two atoms aren't neighbours or leave their sites."}, "notes": ["Two nearby atoms of unlike elements, from among Ag, Te and Tl, were exchanged in a supercell of 65 atoms that repeats every 13.2 Å, and all atoms were relaxed in the fixed cell.", "An element's sites are numbered in the order in which the structure lists them.", "The values leave out spin–orbit coupling."], "structure": {"cell": {"a": 18.605}, "sites": [["Tl", "4a", 0, 0, 0], ["Tl", "24e", 0.2348, 0, 0], ["Ag", "48h", 0, 0.1941, 0.1941], ["Ag", "96k", 0.1318, 0.1318, 0.258], ["Te", "8c", 0.25, 0.25, 0.25], ["Te", "32f", 0.1088, 0.1088, 0.1088], ["Te", "48i", 0.5, 0.156, 0.156]], "relaxed_in": "r²SCAN+rVV10", "starting_structure": "a measured one from the Crystallography Open Database"}, "values": {"energy_to_exchange_two_nearby_atoms_eV": 1.29}, "ground_state": {"method": "r²SCAN+rVV10", "program": "dft", "energy_above_hull_meV_per_atom": 6, "magnetic_order": "none"}, "notes_on_the_results": {"notes": ["The cheapest pair that stays exchanged is Ag2–Tl1 (5.92 Å), whose exchange takes 1.29 eV.", "The mean distance to the atoms that were nearest to each site goes from 2.95 to 3.10 Å with Tl on Ag2's site (4 Ag and 4 Te, which end at 2.92 to 3.34 Å) and from 3.51 to 3.62 Å with Ag on Tl1's site (8 Te, which end at 2.87 to 4.33 Å). Those atoms are each site's nearest before the swap, and needn't be so afterwards. The distances that shorten by 0.4 Å or more, to under 3.6 Å, are 4 Ag–Te from 3.51 to 2.91 Å and 1 Ag–Tl from 4.37 to 3.26 Å. One Ag atom moves by 1.3 Å.", "A learned potential (PET-OMat) gave DFT its first guesses. It also pushed the atoms around this pair to look for other minima, and the lowest that it reached in that way led DFT to the same energy as another starting structure. Also relaxed: Ag2–Tl2 (3.49 Å), 0.12 eV higher; Ag1–Tl1 (5.11 Å) from a pushed guess, 0.39 eV higher; Ag1–Tl2 (3.69 Å), 0.40 eV higher; Te3–Tl2 (3.54 Å), 0.46 eV higher; Ag1–Tl1 (5.11 Å) from its first guess, 0.47 eV higher; Ag2–Te1 (7.44 Å) from a pushed guess, 0.62 eV higher; Ag2–Te1 (7.44 Å) from its first guess, 0.66 eV higher; Ag1–Te1 (4.88 Å), 0.70 eV higher; Ag2–Te3 (5.02 Å), 0.82 eV higher; Ag2–Te2 (5.28 Å), 0.85 eV higher; Ag2–Te2 (5.44 Å), 0.85 eV higher; Ag1–Te2 (6.20 Å), 0.91 eV higher; and 5 more. Part of that comparison is only on the relaxation's coarser k-points. Ag1–Te3 (2.88 Å), Ag2–Te3 (2.96 Å), Ag2–Te1 (3.11 Å), Ag2–Te2 (2.84 Å), Ag1–Te2 (3.02 Å) and Ag1–Te3 (5.41 Å) don't count, since on relaxing one of the two atoms goes back to its own site, or to another site of its element, or a like atom takes the site that it left. But the exchange of Ag1–Te3 (2.88 Å) then leaves another defect, with an atom of Ag 3.9 Å from the nearest Ag site. That takes only about 0.6 eV, on the relaxation's k-points and with no further check, so the crystal may disorder more easily than its swap suggests. A further pair was relaxed only with that potential, which puts Te3–Tl1 (7.03 Å) higher, though it can misrank them."]}, "run_times": {"this_property": ["The learned potential PET-OMat, relaxations of a supercell with an antisite pair, 2 runs (65 atoms): 66 s (8 defect positions) and 86 s (15 defect positions) on 16 vCPUs (AMD EPYC).", "r²SCAN+rVV10 relaxation in a fixed cell, 28 runs (65 atoms, 2×2×2 k-mesh): from 40 s (6 steps) to 3.4 min (21 steps) on 16 vCPUs, summing to 41 min.", "r²SCAN+rVV10 single point, 57 runs (65 atoms): from 10 s (2×2×2 k-mesh) to 13 min (5×5×5 k-mesh) on 16 vCPUs, summing to 92 min.", "Together these used 36 vCPU-hours.", "Its runs, timed or not, include those on the perfect crystal."]}}